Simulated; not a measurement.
{"formula": "MnV2O4", "space_group": "I4_1/a", "property": "Bader charges", "method": {"name": "r²SCAN+U (U = 1.7 eV on Mn and 1 eV on V), with Bader's analysis of the density", "program": "our DFT code", "known_error": "In our tests on over 100 crystals, our DFT code's and VASP's mean charges of an element differed by 0.01 e in the median, and by about 0.3 e at most, in perchlorates, where our DFT code's match a calculation with all the electrons."}, "notes": ["A Bader charge is not an oxidation state: in a salt it's usually smaller, and in an alloy it also counts how the atoms share the space.", "Our own script averages the atoms' charges, and gives any maximum of the density on a bond between two like atoms of a non-metal or metalloid to those atoms.", "The remaining notes are on the crystal's structure and ground state.", "In our tests on oxides, the gap in r²SCAN with a U missed measured ones by 0.5 eV on average, and was about as often too wide as too narrow.", "r²SCAN+U can choose the wrong magnetic order, or give one to a crystal that really has none.", "With a U, an order of the d orbitals can distort a crystal far more than it really does."], "structure": {"origin_choice": 2, "cell": {"a": 6.107, "c": 8.327}, "sites": [["Mn", "4a", 0, 0.25, 0.125], ["V", "8d", 0, 0, 0.5], ["O", "16f", 0.0083, 0.0287, 0.7401]], "relaxed_in": "r²SCAN+U (U = 1.7 eV on Mn and 1 eV on V)", "starting_structure": "a measured one from the Crystallography Open Database"}, "values": {"mean_charges_e": {"Mn": 1.5, "V": 1.93, "O": -1.34}, "mean_basin_volumes_Å3": {"Mn": 11.9, "V": 8.0, "O": 12.5}}, "ground_state": {"method": "r²SCAN+U", "program": "our DFT code", "energy_above_hull_meV_per_atom": 0, "magnetic_order": "ferrimagnetic"}, "notes_on_the_results": {"notes": ["The remaining notes are on the crystal's structure and ground state.", "The crystal's relaxation began in space group Fd-3m with 14 atoms in the primitive cell, and didn't keep that symmetry."]}, "run_times": {"this_property": ["Our DFT code, r²SCAN+U single point with Bader charges (14 atoms, 294 k-points, spin-polarised): 29 s on 16 vCPUs (AMD EPYC)."]}}